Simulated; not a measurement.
{"formula": "Tl3PbZn2F9", "space_group": "P-3m1", "property": "orbital make-up of the electronic states", "method": {"name": "r²SCAN, with Löwdin's projections of the states", "program": "our DFT code", "known_error": "In our tests on 61 crystals, our DFT code and VASP agreed within 0.05 eV on a centre and 1 point on a share nine times in ten, but another choice of orbitals often changes a share by 10 to 60% of itself, and typically moves a centre by 0.1 eV, or by 0.3 for an early metal's d and 0.7 for a metal's p."}, "notes": ["Our DFT code projects the states on free atoms' orbitals, made orthogonal by Löwdin's method, and our own script averages over energy, so counts and shares are approximate.", "A shell's centre is the mean energy of the middle 80% of its filled states, over all its element's atoms, and its marks are the means around their 10% and 90% points. Its count includes its share of the bonds, so a formally empty shell has one too.", "What a shell has below the lowest energy that is counted, as in the 2s bands of N, O and F, is left out, so its count can be short.", "In our tests against measurement (in arXiv:1505.05245 and arXiv:2007.11150), r²SCAN put the d states of Zn and Cd 1.6 to 3.2 eV too high.", "The shares of the highest filled and the lowest empty state are means over any states that are degenerate with them. Those within 0.3 eV can differ, since a flatter band nearby can outweigh that state.", "The rest of the states lies in shells that aren't named, such as most elements' outer s, or in no orbital, as between the atoms. Most metals' empty p shells aren't projected on, so their neighbours' counts and shares take in part of that weight.", "These states are calculated without spin–orbit coupling, which would split Pb 6p and Tl 6p.", "The remaining notes are on the crystal's structure and ground state.", "Without spin–orbit coupling, the gap in r²SCAN of a halide of Tl or Pb is typically about 10% too narrow.", "With spin–orbit coupling a gap in r²SCAN is usually too narrow, so it needn't be nearer the real one than the gap without."], "values": {"filled_shells": {"Tl 6s": {"electrons_per_atom": 1.9, "centre_eV": -2.54, "lower_mark_eV": -5.1, "upper_mark_eV": -0.7}, "Tl 6p": {"electrons_per_atom": 0.5, "centre_eV": -3.48, "lower_mark_eV": -5.4, "upper_mark_eV": -1.9}, "Pb 6s": {"electrons_per_atom": 1.8, "centre_eV": -4.73, "lower_mark_eV": -7.3, "upper_mark_eV": -0.3}, "Pb 6p": {"electrons_per_atom": 0.7, "centre_eV": -4.03, "lower_mark_eV": -5.5, "upper_mark_eV": -1.9}, "Zn 3d": {"electrons_per_atom": 10.0, "centre_eV": -3.87, "lower_mark_eV": -5.3, "upper_mark_eV": -1.9}, "F 2p": {"electrons_per_atom": 5.7, "centre_eV": -3.13, "lower_mark_eV": -5.2, "upper_mark_eV": -1.6}}, "shares_within_0.3_eV_of_the_valence_band_top_percent": {"F 2p": 59, "Pb 6s": 24, "Zn 3d": 14, "Tl 6s": 1, "Tl 6p": 1, "the rest": 2}, "shares_within_0.3_eV_of_the_conduction_band_bottom_percent": {"Tl 6p": 55, "Pb 6p": 20, "F 2p": 9, "Tl 6s": 3, "the rest": 13}, "shares_of_the_highest_filled_state_percent": {"F 2p": 60, "Pb 6s": 21, "Zn 3d": 17, "Tl 6p": 1, "the rest": 1}, "shares_of_the_lowest_empty_state_percent": {"Tl 6p": 58, "Pb 6p": 18, "F 2p": 10, "Tl 6s": 1, "the rest": 12}}, "structure": {"cell": {"a": 6, "c": 7.836}, "sites": [["Tl", "1a", 0, 0, 0], ["Tl", "2d", "1/3", "2/3", 0.2877], ["Pb", "1b", 0, 0, 0.5], ["Zn", "2d", "1/3", "2/3", 0.8476], ["F", "3e", 0.5, 0, 0], ["F", "6i", 0.175, 0.825, 0.7045]], "relaxed_in": "r²SCAN", "starting_structure": "a calculated one from the Alexandria database"}, "ground_state": {"method": "r²SCAN", "program": "our DFT code", "energy_above_hull_meV_per_atom": 26, "magnetic_order": "none"}, "notes_on_the_results": {"notes": ["Energies are from the valence-band top, and states are counted down to −12 eV, or −17 for Tl 6s, Pb 6s and Zn 3d. A shell may have gaps between its marks, so its centre is a mean and needn't be a level. Weight in a distant band can pull a mark far out, and the centre too."]}, "run_times": {"this_property": ["Our DFT code, r²SCAN single point with density of states (15 atoms, 100 k-points, 847-point k-mesh for the density of states): 23 s on 16 vCPUs (Intel Xeon)."]}}